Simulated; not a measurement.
{"formula": "Zr2TaNi", "space_group": "P4/mmm", "property": "Bader charges", "method": {"name": "r²SCAN, with Bader's analysis of the density", "program": "our DFT code", "known_error": "In our tests on over 100 crystals, our DFT code's and VASP's mean charges of an element differed by 0.01 e in the median, and by about 0.3 e at most, in perchlorates, where our DFT code's match a calculation with all the electrons."}, "notes": ["A Bader charge is not an oxidation state: in a salt it's usually smaller, and in an alloy it also counts how the atoms share the space.", "Our own script averages the atoms' charges, and gives any maximum of the density on a bond between two like atoms of a non-metal or metalloid to those atoms.", "Electrons between the atoms, as in an electride, count as an atom's unless the density has a maximum there.", "The values leave out spin–orbit coupling."], "structure": {"cell": {"a": 3.109, "c": 7.621}, "sites": [["Zr", "2g", 0, 0, 0.2778], ["Ta", "1c", 0.5, 0.5, 0], ["Ni", "1d", 0.5, 0.5, 0.5]], "relaxed_in": "r²SCAN", "starting_structure": "a calculated one from the Alexandria database"}, "values": {"mean_charges_e": {"Zr": 1.1, "Ta": -0.89, "Ni": -1.32}, "mean_basin_volumes_Å3": {"Zr": 15.5, "Ta": 24.4, "Ni": 18.3}}, "ground_state": {"method": "r²SCAN", "program": "our DFT code", "energy_above_hull_meV_per_atom": 129, "magnetic_order": "none"}, "run_times": {"this_property": ["Our DFT code, r²SCAN single point with Bader charges (4 atoms, 2,700 k-points): 35 s on 4 vCPUs (Intel Xeon)."]}}